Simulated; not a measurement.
{"formula": "CoRuIr", "space_group": "Imm2", "property": "magnetic ground state among collinear orders", "method": {"name": "r²SCAN", "program": "dft", "known_error": "On metals of V to Ni other than oxides and halides in our tests, it told rightly whether a magnet has a net moment or is an antiferromagnet in 82 of 96, made strong magnets' net moments 14% too large on average, and gave moments to 13 of 22 that have no magnetic order. Its competing phases and elements may have used any of our builds. Put on one zero, their energies agreed within 0.13 meV per atom in nine of ten, but about one magnetic run in fifty ended in another state."}, "notes": ["The moments are spins alone, and a site's is that within a sphere whose radius is about 0.4 of its atom's shortest bond.", "The values with spin–orbit coupling rest on a further run, with no atom moved and the spins started along c. All the others leave it out.", "Moments that are too large can reverse the polarisation's sign, as they do in iron.", "r²SCAN puts the magnetic metals Cr, Fe and Co too low in energy beside many of their compounds, so one that has been made can seem unstable, most of all where that element is among its competing phases.", "In our tests r²SCAN made most magnetic metals' net moments too large, a few by over half. A weak moment can be several times too large, and even a large one may not be real."], "caution": "Some of these results are doubtful; see the notes after them.", "structure": {"cell": {"a": 2.668, "b": 3.68, "c": 7.862}, "sites": [["Co", "2a", 0, 0, 0], ["Ru", "2a", 0, 0, 0.3361], ["Ir", "2a", 0, 0, 0.6659]], "relaxed_in": "r²SCAN", "starting_structure": "a calculated one from the Alexandria database"}, "values": {"magnetic_order": "ferromagnetic", "kind_of_order_is_decided_in_this_method": true, "net_moment_μB_per_formula_unit": 1.38, "magnetisation_T": 0.42, "site_moments_μB": {"Co": 1.65, "Ru": -0.15}, "spin_polarisation_at_fermi_level_percent": -22, "with_spin_orbit": {"sizes_of_spin_moments_μB": {"Co": 1.64, "Ru": 0.12}, "net_spin_moment_μB_per_formula_unit": 1.39}, "without_it_on_the_same_k_points": {"sizes_of_spin_moments_μB": {"Co": 1.64, "Ru": 0.15}, "net_spin_moment_μB_per_formula_unit": 1.37}, "list_of_orders": [{"order": "parallel spins", "energy_meV_per_magnetic_atom": 0}, {"order": "spins opposed in half of the Co–Co pairs at 2.67 Å, none at 3.67 Å and 2/3 at 4.54 Å", "energy_meV_per_magnetic_atom": 10.4}, {"order": "spins opposed in none of the Co–Co pairs at 2.67 Å, none at 3.67 Å and 2/3 at 4.54 Å", "energy_meV_per_magnetic_atom": 14.0}, {"order": "spins opposed in none of the Co–Co pairs at 2.67 Å, all at 3.67 Å and 2/3 at 4.54 Å", "energy_meV_per_magnetic_atom": 37}, {"order": "spins opposed in all of the Co–Co pairs at 2.67 Å, none at 3.67 Å and 2/3 at 4.54 Å", "energy_meV_per_magnetic_atom": 48}]}, "ground_state": {"method": "r²SCAN", "program": "dft", "energy_above_hull_meV_per_atom": 114}, "notes_on_the_results": {"notes": ["By their coarse meshes of k-points, the list's energies can be several meV off.", "The polarisation is averaged over about 0.1 eV, and is negative since it favours the minority spin.", "This is the lowest state found from nine collinear starts. The list's distances and energies, per Co, are from rougher runs with fewer k-points, on the structure relaxed from parallel spins. With the two compared states relaxed and with the full k-points, the best other state of short period (spins opposed in none of the pairs at 2.67 Å, none at 3.67 Å and 2/3 at 4.54 Å) lies 15.1 meV per Co higher. An order that turns over less often, as with two layers up and two down, or unevenly, as with one spin in four, lies closer to parallel spins, at +7.1 meV per Co with the full k-points, but isn't counted as the best other state. The list leaves out further states, from +46 up."]}}